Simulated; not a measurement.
{"formula": "NaTl2MoCl6", "space_group": "R-3m", "property": "magnetic ordering temperature, exchange couplings and magnons", "method": {"name": "r²SCAN+U+rVV10 (U = 2.7 eV on Mo) fit to collinear orders' energies, with a classical Monte Carlo", "program": "The DFT code and UppASD 6.0.2", "known_error": "On oxides and fluorides with a U it was mostly too low, and came within a quarter of the measured ordering temperature for 7 of 9 in our first test but only 1 of 11 in a second, where it gave 0.1 to 2 times the measured one, and it was far too high for a ferromagnetic iodide."}, "notes": ["These values belong to the calculated collinear order, which may well not be the real one, and another order would have others.", "The couplings are from the energies of collinear orders, with the relaxed crystal held. 9 runs were made, in cells of up to 40 atoms. The k-meshes have 12 to 25 points.", "The model leaves out anisotropy, which can hold a collinear order against a small gain.", "The Curie–Weiss temperature is much rougher than an ordering temperature, and can have the wrong sign where couplings compete.", "A coupling's neighbours are the number of such pairs that an atom of its first site has, on average.", "With the same couplings, quantum spins S would have mean-field and Curie–Weiss temperatures (S + 1)/S times as large as these classical ones.", "With a U the couplings and magnons may still be too strong. Classical spins order too low, which can hide that in the temperature.", "An element's sites are numbered as they come in the structure.", "The values leave out spin–orbit coupling.", "The remaining notes are on the crystal's structure and ground state.", "r²SCAN+U+rVV10 can choose the wrong magnetic order, or give one to a crystal that really has none."], "caution": "Some of these results are doubtful; see the notes after them.", "structure": {"cell": {"a": 7.044, "c": 37.884}, "sites": [["Na", "6c", 0, 0, 0.0856], ["Tl", "6c", 0, 0, 0.1967], ["Tl", "6c", 0, 0, 0.3633], ["Mo", "3a", 0, 0, 0], ["Mo", "3b", 0, 0, 0.5], ["Cl", "18h", 0.1657, 0.8343, 0.9625], ["Cl", "18h", 0.1641, 0.8359, 0.5372]], "relaxed_in": "r²SCAN+U+rVV10 (U = 2.7 eV on Mo)", "starting_structure": "a calculated one from the Alexandria database"}, "values": {"neel_temperature_K": null, "mean_field_temperature_K": null, "curie_weiss_temperature_K": -15, "model_keeps_the_order": false, "magnon_bandwidth_meV": null, "mean_spins_with_what_they_induce_μB": {"Mo1": 3.0, "Mo2": 3.0}, "chief_couplings": [{"pair": "Mo1–Mo1", "distance_Å": 7.04, "neighbours": 6, "spins": "67% opposed", "J_meV": -0.53}, {"pair": "Mo2–Mo2", "distance_Å": 7.04, "neighbours": 6, "spins": "67% opposed", "J_meV": -0.61}, {"pair": "Mo1–Mo2", "distance_Å": 7.51, "neighbours": 6, "spins": "67% opposed", "J_meV": -0.07}]}, "ground_state": {"method": "r²SCAN+U+rVV10", "program": "dft", "energy_above_hull_meV_per_atom": 5, "magnetic_order": "antiferromagnetic"}, "notes_on_the_results": {"notes": ["They are fitted to E = −Σ J e·e over pairs of unit vectors, so a positive J favours parallel spins. There are 3 couplings, out to 7.5 Å, which take in those of longer bonds. The fit misses the energies by 0.00 meV per spin, where those energies span 2.6 meV per spin.", "All of one atom's couplings add up to: Mo1 +1.21, Mo2 +1.36 meV. In such a sum each counts as positive where it favours this order. In the model, parallel spins lie 2.6 meV per spin above this order, with the structure held.", "Cooled in UppASD, the model ends in a spiral or canted state, 0.21 meV per spin below this order. That gain is 25.0% of the cooled state's energy. In that state the Mo2–Mo2 pairs at 7.04 Å that are parallel in this order have a mean cosine of −0.50, and the Mo1–Mo1 pairs at 7.04 Å that are parallel in this order have a mean cosine of −0.50.", "In a classical Monte Carlo (UppASD) the cooled state orders at 1.3 K, against 7.1 K in mean field. Since that state isn't the collinear order that was calculated, neither of its temperatures is given as a value. In two directions or three the order has next to no stiffness against a slow twist, since its couplings are weak there, or cancel. The Monte Carlo's figure then rests on what little holds the order together, and on the shape of the sample that was simulated, so it isn't given as a value. Whether and where the real crystal orders would also depend on quantum fluctuations and on the anisotropy, which is left out.", "The remaining notes are on the crystal's structure and ground state.", "The ground state's band edges weren't searched for again with spin–orbit coupling, so its gap with that may be too wide.", "The gap in r²SCAN+U+rVV10 may be too narrow, but a U on Mo or W can also open a gap in a crystal that is really a metal."]}, "run_times": {"this_property": ["r²SCAN+U+rVV10 single point, 7 runs (40 atoms, 12 k-points, spin-polarised): 12 to 44 s each on 16 vCPUs, summing to 2.9 min.", "r²SCAN+U+rVV10 single point, 2 runs (20 atoms, 25 k-points, spin-polarised): 16 to 17 s each on 4 vCPUs (Intel Xeon).", "UppASD, classical Heisenberg Monte Carlo temperature scan with the model's ground state (4 spins and 24 couplings per cell, supercells of some thousands of spins): 31 s on 16 vCPUs (Intel Xeon).", "Together these used 57 vCPU-minutes."]}}